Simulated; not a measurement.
{"subject": "A step of wet etching: the Si–Si bond of Si(OH)F–Si on an edge of a ten-atom cage cut from silicon and capped with H, as on a (100) face, attacked in water by H₃O⁺ (hydrolysis), with 3 further water molecules", "context": "The cluster is a free molecule that stands for one site of silicon, with no lattice to hold it. The etchant is met in acid baths. Clusters and etchants are crossed systematically, so this needn't be a workable etch, and one step's rate isn't a film's etch rate.", "cluster_smiles": "O[Si:1]1(F)[SiH]2[SiH2][SiH]3[SiH2][SiH]([SiH2]2)[SiH2][SiH:2]1[SiH2]3", "etchant_smiles": "[OH3+:3]", "numbered_atoms": "1 is the centre, 2 leaves it, and 3 or an atom like it attacks. Protons on N, O, S and halogens are free to move, so the names are of the starting forms.", "total_charge": 1, "method": {"search": "A learned potential (OrbMol-v2), with a correction for the solvent that we fitted to DFT, searched at random for the complexes, intermediates and saddles, with protons passing directly or by way of the other molecules. It kept only paths on which the named etchant breaks the named bond, though a water may bind the centre too, and which leave the cluster's other bonds whole. So an attack by another of the molecules, on another bond or on a capping group may be faster. Most of that search ran on a quicker network that we taught to copy the potential, which then refined the lowest. All structures are closed shells, so no path by way of radicals, or of the solid's own electrons and holes, was searched.", "structures_and_vibrations": "B3LYP-D4 in PySCF, in a C-PCM continuum of water with SMD's radii (but at least 2 Å for metals), then converged the lowest candidates, followed each saddle downhill to both its ends by relaxations in short steps, and gave the vibrations, by differences of its forces. Its basis is def2-SVP on H to F, and def2-TZVP on heavier atoms without the main groups' f functions, with diffuse functions on N, chalcogens and halogens. Every structure, vibration and energy here is from DFT or beyond. ", "energies": "Final energies are single points by PySCF, in the def2-TZVPD basis with density fitting, in SMD's continuum of water at 25 °C, with SMD18's radii for Br and I and at least 2 Å for each metal. Elements past Kr have def2's scalar-relativistic core potentials, and there is no other relativity, no spin–orbit coupling and no counterpoise correction. The second continuum is C-PCM, with 1.2 times the van der Waals radii (1.32 Å for H, and at least 2.4 Å for metals) and no surface tensions. The values in a vacuum are on the same structures. There most ions with two or more negative charges don't bind their last electrons, which only the basis holds in. CCSD(T) is a composite estimate of its basis limit in a vacuum, with ωB97M-V's solvation energy added: Hartree–Fock in quadruple zeta, MP2's correlation extrapolated from triple and quadruple zeta (both by PySCF), and Psi4's DLPNO-CCSD(T) less its local MP2 in triple zeta, with its normal cut-offs, but for a tight one on pairs and looser ones on triples. The bases are jun-cc-pV(n+d)Z for H, B to F and Al to Cl, cc-pwCVnZ for the d block, and aug-cc-pwCVnZ less its highest diffuse shell for the heavier p block, with core potentials from Cu on. The d block's outer cores and the heavier p block's d shells are correlated, and other cores are frozen. On 14 small reactions of ours, the local approximation was 0.014 eV (0.6% of their mean size) from canonical CCSD(T) on average, and at most 0.04 eV (3%), and bound every complex a little too weakly.", "charges_and_bond_orders": "Charges, Wiberg's bond orders (both in intrinsic atomic orbitals) and frontier levels are ωB97M-V's in SMD. Atoms are numbered by their lines in that point's own structure, and angles are in degrees.", "free_energies": "A free energy adds to each method's energy the zero-point and thermal terms of a rigid rotor and harmonic oscillator, with Grimme's free-rotor entropy for soft modes, at 1 mol/L. Each state is the lowest arrangement that was found for it, with no symmetry number or entropy of conformers, so values are for one bond. Changes of conformer and of hydrogen bonds, the moves of protons away from an intermediate's centre or within the reactants' and products' complexes, and a metal's uptake of water are all taken to be fast.", "barriers_and_rates": "The barrier is the largest rise in free energy along the path, from the separate reactants, their complex, or any intermediate that is reached before that rise's top. B3LYP-D4, with estimated thermal terms, judges which minima off the path are so reached. But where such a minimum seemed deep enough to raise the barrier, and its way in lay within about 30 kJ/mol of that top, ωB97M-V at 25 °C settles it for all methods. Every method's barrier is along the path that is lowest by ωB97M-V, which needn't be its own lowest. Rates are Eyring's, with no tunnelling or recrossing. The continuum is that of pure water at 25 °C at every temperature, which is a rough stand-in for a hot or concentrated bath, and its own entropy is counted in the energy. Bringing molecules together costs a gas's entropy here, so a barrier from the separate reactants probably grows too fast with temperature, by roughly 15 kJ/mol in 100 K, and these rates give no reliable activation energy."}, "known_errors": "These calculations missed their check against measurements, in every method. On 31 measured rates of molecules in water, ωB97M-V's barriers are 13 kJ/mol (17%) off on average, which is over a hundredfold in rate. It orders 49 of 53 clearly different pairs of molecules' rates rightly, but its differences are about as far off as the measured ones are large. Against 19 etch rates of Si, Ge and their compounds, each taken as one site's barrier, it's 27 kJ/mol (30%) off, and orders only 16 of 21 clear pairs rightly, so it doesn't predict selectivities. Its 22 activation energies are 30 kJ/mol (51%) too low on average. No molecule tested an oxidation, fluoride's attack on Si, or any bond of Si or Ge but Si–O, and nothing tested HfO₂, ZrO₂, a low-k film or any III–V compound but AlN. For Si–Si and Si–H bonds, ωB97M-V's barriers are 4 kJ/mol (5%) off on average against five etch rates of silicon, in baths with no oxidant. H₃O⁺ has to stay beside the bond, and one of its own few waters attacks, so its barrier is probably higher than in a bath. Water's own path also runs in such a bath, so a barrier above water's doesn't mean that this etchant slows the step. In our own tests, three new searches in place of the one, with an earlier and less thorough way of following them up, moved 102 barriers by 4 kJ/mol (6%) on average, 13 of them by over 10, and by at most 26. Converging and vibrating the structures again in a triple-zeta basis on every atom moved 21 smaller cases' barriers by 1.2 kJ/mol (1.4%) on average, and by at most 4. The forces leave out the grid's response. Adding it, on a finer grid, moved 34 structures' free energies by 0.3 kJ/mol on average (0.4% of a typical barrier), and by at most 3.", "separate_reactants": {"about": "The zero of every level is the cluster alone at 1 mol/L, and the etchant together with its waters at 1 mol/L, each in the continuum.", "cluster": {"centre": "Si2", "centre's_charge": 1.17, "centre's_neighbours": [{"atoms": "Si2–Si11", "group": "SiH(Si)(Si), which leaves", "length_ang": 2.345, "bond_order": 0.93, "charge": -0.03}, {"atoms": "Si2–O1", "group": "OH", "length_ang": 1.651, "bond_order": 0.8, "charge": -0.89, "hydrogen_bonds_accepted": 0, "angle_from_the_leaving_atom": 107}, {"atoms": "Si2–F3", "group": "F", "length_ang": 1.641, "bond_order": 0.6, "charge": -0.59, "hydrogen_bonds_accepted": 0, "angle_from_the_leaving_atom": 108}, {"atoms": "Si2–Si4", "group": "SiH(Si)(Si)", "length_ang": 2.351, "bond_order": 0.92, "charge": -0.05, "angle_from_the_leaving_atom": 113}], "highest_filled_eV": -9.118, "lowest_empty_eV": 0.292}, "etchant_with_its_waters": {"molecules": "H₃O⁺ + 3 H₂O", "highest_filled_eV": -12.24, "imaginary_modes_counted_as_real_per_cm": ["30i"]}}, "mechanism": "associative: the centre takes a new group, and the bond breaks afterwards", "lowest_path_found": [{"point": "the reactants' complex", "molecules": "Si₁₀H₁₅OF + H₃O⁺ + 3 H₂O", "energy_without_thermal_terms_by_ωB97M-V_kJ_per_mol": -37.4, "centre": "Si2", "centre's_charge": 1.16, "centre's_neighbours": [{"atoms": "Si2–Si11", "group": "SiH(Si)(Si), which leaves", "length_ang": 2.348, "bond_order": 0.94, "charge": -0.03}, {"atoms": "Si2–O1", "group": "OH", "length_ang": 1.648, "bond_order": 0.79, "charge": -0.87, "hydrogen_bonds_accepted": 1, "angle_from_the_leaving_atom": 110}, {"atoms": "Si2–F3", "group": "F", "length_ang": 1.642, "bond_order": 0.6, "charge": -0.59, "hydrogen_bonds_accepted": 0, "angle_from_the_leaving_atom": 107}, {"atoms": "Si2–Si4", "group": "SiH(Si)(Si)", "length_ang": 2.352, "bond_order": 0.92, "charge": -0.05, "angle_from_the_leaving_atom": 113}]}, {"point": "saddle 1", "what": "Between the two ends of its descents, Si2–O13 forms.", "unstable_mode_per_cm": "76i", "that_mode_mostly_changes": ["Si2–O13"], "free_energy_at_25_C_kJ_per_mol": {"ωB97M-V": 66.4, "PBE0-D3(BJ)": 74.6, "r²SCAN-D4": 73.1, "LC-ωPBE-D3(BJ)": 71.1, "ωB97M-V in C-PCM": 74.3}, "energy_without_thermal_terms_by_ωB97M-V_kJ_per_mol": 0.4, "centre": "Si2", "centre's_charge": 1.13, "centre's_neighbours": [{"atoms": "Si2–Si11", "group": "SiH(Si)(Si), which leaves", "length_ang": 2.347, "bond_order": 0.94, "charge": -0.0}, {"atoms": "Si2–O1", "group": "OH", "length_ang": 1.679, "bond_order": 0.72, "charge": -0.82, "hydrogen_bonds_accepted": 1, "angle_from_the_leaving_atom": 115}, {"atoms": "Si2–F3", "group": "F", "length_ang": 1.661, "bond_order": 0.57, "charge": -0.6, "hydrogen_bonds_accepted": 0, "angle_from_the_leaving_atom": 103}, {"atoms": "Si2–Si4", "group": "SiH(Si)(Si)", "length_ang": 2.351, "bond_order": 0.93, "charge": -0.01, "angle_from_the_leaving_atom": 115}, {"atoms": "Si2–O13", "group": "OH₂", "length_ang": 2.775, "bond_order": 0.09, "charge": -0.78, "hydrogen_bonds_accepted": 0, "angle_from_the_leaving_atom": 80}]}, {"point": "intermediate 1", "what": "an adduct", "molecules": "Si₁₀H₁₇O₂F + H₃O⁺ + 2 H₂O", "free_energy_at_25_C_kJ_per_mol": {"ωB97M-V": 60.2, "PBE0-D3(BJ)": 65.6, "r²SCAN-D4": 64.0, "LC-ωPBE-D3(BJ)": 61.1, "ωB97M-V in C-PCM": 72.8}, "energy_without_thermal_terms_by_ωB97M-V_kJ_per_mol": -10.7, "centre": "Si2", "centre's_charge": 1.14, "centre's_neighbours": [{"atoms": "Si2–Si11", "group": "SiH(Si)(Si), which leaves", "length_ang": 2.354, "bond_order": 0.91, "charge": -0.02}, {"atoms": "Si2–O1", "group": "OH", "length_ang": 1.712, "bond_order": 0.66, "charge": -0.81, "hydrogen_bonds_accepted": 1, "angle_from_the_leaving_atom": 122}, {"atoms": "Si2–F3", "group": "F", "length_ang": 1.718, "bond_order": 0.49, "charge": -0.64, "hydrogen_bonds_accepted": 0, "angle_from_the_leaving_atom": 95}, {"atoms": "Si2–Si4", "group": "SiH(Si)(Si)", "length_ang": 2.354, "bond_order": 0.91, "charge": -0.02, "angle_from_the_leaving_atom": 114}, {"atoms": "Si2–O15", "group": "OH₂", "length_ang": 2.037, "bond_order": 0.34, "charge": -0.71, "hydrogen_bonds_accepted": 0, "angle_from_the_leaving_atom": 88}], "imaginary_modes_counted_as_real_per_cm": ["16i"]}, {"point": "saddle 2", "what": "Between the two ends of its descents, H34 moves from O16 to O13.", "unstable_mode_per_cm": "295i", "that_mode_mostly_changes": ["O13–H34", "O16–H34"], "free_energy_at_25_C_kJ_per_mol": {"ωB97M-V": 93.8, "PBE0-D3(BJ)": 89.0, "r²SCAN-D4": 84.6, "LC-ωPBE-D3(BJ)": 94.4, "ωB97M-V in C-PCM": 107.0}, "energy_without_thermal_terms_by_ωB97M-V_kJ_per_mol": 24.2, "note": "By ωB97M-V, with the thermal terms, it lies under a neighbouring minimum, and so is no barrier from that side.", "centre": "Si2", "centre's_charge": 1.26, "centre's_neighbours": [{"atoms": "Si2–Si11", "group": "SiH(Si)(Si), which leaves", "length_ang": 2.449, "bond_order": 0.79, "charge": -0.12}, {"atoms": "Si2–O1", "group": "OH", "length_ang": 1.722, "bond_order": 0.65, "charge": -0.82, "hydrogen_bonds_accepted": 1, "angle_from_the_leaving_atom": 89}, {"atoms": "Si2–F3", "group": "F", "length_ang": 1.741, "bond_order": 0.45, "charge": -0.65, "hydrogen_bonds_accepted": 0, "angle_from_the_leaving_atom": 171}, {"atoms": "Si2–Si4", "group": "SiH(Si)(Si)", "length_ang": 2.376, "bond_order": 0.88, "charge": -0.04, "angle_from_the_leaving_atom": 100}, {"atoms": "Si2–O16", "group": "OH₂", "length_ang": 1.779, "bond_order": 0.55, "charge": -0.74, "hydrogen_bonds_accepted": 0, "angle_from_the_leaving_atom": 89}], "other_changing_bonds": [{"atoms": "O13–H34", "length_ang": 1.258, "bond_order": 0.37}, {"atoms": "O16–H34", "length_ang": 1.157, "bond_order": 0.46}]}, {"point": "intermediate 2", "what": "an adduct", "molecules": "Si₁₀H₁₆O₂F⁻ + 2 H₃O⁺ + H₂O", "free_energy_at_25_C_kJ_per_mol": {"ωB97M-V": 98.4, "PBE0-D3(BJ)": 94.7, "r²SCAN-D4": 90.0, "LC-ωPBE-D3(BJ)": 101.1, "ωB97M-V in C-PCM": 115.0}, "energy_without_thermal_terms_by_ωB97M-V_kJ_per_mol": 23.6, "centre": "Si2", "centre's_charge": 1.27, "centre's_neighbours": [{"atoms": "Si2–Si11", "group": "SiH(Si)(Si), which leaves", "length_ang": 2.459, "bond_order": 0.77, "charge": -0.13}, {"atoms": "Si2–O1", "group": "OH", "length_ang": 1.732, "bond_order": 0.62, "charge": -0.81, "hydrogen_bonds_accepted": 1, "angle_from_the_leaving_atom": 89}, {"atoms": "Si2–F3", "group": "F", "length_ang": 1.751, "bond_order": 0.44, "charge": -0.66, "hydrogen_bonds_accepted": 0, "angle_from_the_leaving_atom": 173}, {"atoms": "Si2–Si4", "group": "SiH(Si)(Si)", "length_ang": 2.377, "bond_order": 0.87, "charge": -0.05, "angle_from_the_leaving_atom": 99}, {"atoms": "Si2–O16", "group": "OH", "length_ang": 1.732, "bond_order": 0.63, "charge": -0.81, "hydrogen_bonds_accepted": 1, "angle_from_the_leaving_atom": 89}], "imaginary_modes_counted_as_real_per_cm": ["19i"]}, {"point": "saddle 3", "what": "Between the two ends of its descents, Si2–Si11 breaks.", "unstable_mode_per_cm": "54i", "that_mode_mostly_changes": ["Si2–Si11"], "free_energy_at_25_C_kJ_per_mol": {"ωB97M-V": 119.1, "PBE0-D3(BJ)": 121.7, "r²SCAN-D4": 117.1, "LC-ωPBE-D3(BJ)": 141.2, "ωB97M-V in C-PCM": 143.2}, "energy_without_thermal_terms_by_ωB97M-V_kJ_per_mol": 48.3, "centre": "Si2", "centre's_charge": 1.57, "centre's_neighbours": [{"atoms": "Si2–Si11", "group": "SiH(Si)(Si), which leaves", "length_ang": 3.632, "bond_order": 0.07, "charge": -0.43}, {"atoms": "Si2–O1", "group": "OH", "length_ang": 1.661, "bond_order": 0.7, "charge": -0.84, "hydrogen_bonds_accepted": 1, "angle_from_the_leaving_atom": 65}, {"atoms": "Si2–F3", "group": "F", "length_ang": 1.621, "bond_order": 0.63, "charge": -0.58, "hydrogen_bonds_accepted": 0, "angle_from_the_leaving_atom": 165}, {"atoms": "Si2–Si4", "group": "SiH(Si)(Si)", "length_ang": 2.333, "bond_order": 0.92, "charge": -0.05, "angle_from_the_leaving_atom": 84}, {"atoms": "Si2–O14", "group": "OH", "length_ang": 1.665, "bond_order": 0.69, "charge": -0.84, "hydrogen_bonds_accepted": 1, "angle_from_the_leaving_atom": 81}]}, {"point": "intermediate 3", "what": "an intermediate with the bond broken and a new group on the centre", "molecules": "Si₁₀H₁₆O₂F⁻ + 2 H₃O⁺ + H₂O", "free_energy_at_25_C_kJ_per_mol": {"ωB97M-V": 113.7, "PBE0-D3(BJ)": 110.6, "r²SCAN-D4": 104.9, "LC-ωPBE-D3(BJ)": 132.8, "ωB97M-V in C-PCM": 139.3}, "energy_without_thermal_terms_by_ωB97M-V_kJ_per_mol": 41.0, "centre": "Si2", "centre's_charge": 1.61, "centre's_neighbours": [{"atoms": "Si2–Si11", "group": "SiH(Si)(Si), which leaves", "length_ang": 4.006, "bond_order": 0, "charge": -0.38}, {"atoms": "Si2–O1", "group": "OH", "length_ang": 1.639, "bond_order": 0.75, "charge": -0.87, "hydrogen_bonds_accepted": 1, "angle_from_the_leaving_atom": 48}, {"atoms": "Si2–F3", "group": "F", "length_ang": 1.62, "bond_order": 0.63, "charge": -0.58, "hydrogen_bonds_accepted": 0, "angle_from_the_leaving_atom": 152}, {"atoms": "Si2–Si4", "group": "SiH(Si)(Si)", "length_ang": 2.337, "bond_order": 0.91, "charge": -0.07, "angle_from_the_leaving_atom": 82}, {"atoms": "Si2–O16", "group": "OH", "length_ang": 1.664, "bond_order": 0.69, "charge": -0.85, "hydrogen_bonds_accepted": 1, "angle_from_the_leaving_atom": 92}]}, {"point": "saddle 4", "what": "Between the two ends of its descents, H17 moves from O1 to Si11 and H32 moves from O13 to O1.", "unstable_mode_per_cm": "444i", "that_mode_mostly_changes": ["Si11–H17", "O1–H17"], "free_energy_at_25_C_kJ_per_mol": {"ωB97M-V": 108.7, "PBE0-D3(BJ)": 102.4, "r²SCAN-D4": 93.6, "LC-ωPBE-D3(BJ)": 124.2, "ωB97M-V in C-PCM": 131.9}, "energy_without_thermal_terms_by_ωB97M-V_kJ_per_mol": 48.2, "note": "By ωB97M-V, with the thermal terms, it lies under a neighbouring minimum, and so is no barrier from that side.", "centre": "Si2", "centre's_charge": 1.61, "centre's_neighbours": [{"atoms": "Si2–Si11", "group": "SiH(Si)(Si), which leaves", "length_ang": 4.02, "bond_order": 0, "charge": -0.31}, {"atoms": "Si2–O1", "group": "OH", "length_ang": 1.628, "bond_order": 0.78, "charge": -0.89, "hydrogen_bonds_accepted": 1, "angle_from_the_leaving_atom": 45}, {"atoms": "Si2–F3", "group": "F", "length_ang": 1.622, "bond_order": 0.63, "charge": -0.58, "hydrogen_bonds_accepted": 0, "angle_from_the_leaving_atom": 150}, {"atoms": "Si2–Si4", "group": "SiH(Si)(Si)", "length_ang": 2.338, "bond_order": 0.91, "charge": -0.07, "angle_from_the_leaving_atom": 83}, {"atoms": "Si2–O16", "group": "OH", "length_ang": 1.667, "bond_order": 0.69, "charge": -0.85, "hydrogen_bonds_accepted": 1, "angle_from_the_leaving_atom": 93}], "other_changing_bonds": [{"atoms": "O1–H17", "length_ang": 1.138, "bond_order": 0.49}, {"atoms": "O1–H32", "length_ang": 1.425, "bond_order": 0.24}, {"atoms": "Si11–H17", "length_ang": 1.946, "bond_order": 0.39}, {"atoms": "O13–H32", "length_ang": 1.064, "bond_order": 0.58}]}, {"point": "the products' complex", "molecules": "Si₁₀H₁₇O₂F + H₃O⁺ + 2 H₂O", "energy_without_thermal_terms_by_ωB97M-V_kJ_per_mol": -112.7, "centre": "Si2", "centre's_charge": 1.61, "centre's_neighbours": [{"atoms": "Si2–Si11", "group": "SiH₂(Si)(Si), which leaves", "length_ang": 4.389, "bond_order": 0, "charge": 0.21}, {"atoms": "Si2–O1", "group": "OH", "length_ang": 1.617, "bond_order": 0.82, "charge": -0.91, "hydrogen_bonds_accepted": 0}, {"atoms": "Si2–F3", "group": "F", "length_ang": 1.628, "bond_order": 0.61, "charge": -0.59, "hydrogen_bonds_accepted": 0}, {"atoms": "Si2–Si4", "group": "SiH(Si)(Si)", "length_ang": 2.335, "bond_order": 0.91, "charge": -0.06}, {"atoms": "Si2–O15", "group": "OH", "length_ang": 1.659, "bond_order": 0.71, "charge": -0.86, "hydrogen_bonds_accepted": 1}], "imaginary_modes_counted_as_real_per_cm": ["4i"]}], "barrier": {"range_over_the_methods_kJ_per_mol": 26.1, "that_range_as_percent_of_ωB97M-V's_barrier": 22, "by_ωB97M-V_it_runs": "from the separate reactants to saddle 3", "its_parts_by_ωB97M-V_kJ_per_mol": {"energy_in_a_vacuum": 210.6, "the_continuum": -162.3, "zero_point_energy": 11.4, "thermal_enthalpy": -6.4, "minus_T_times_entropy": 65.8}, "the_same_rise_by_the_structures'_B3LYP-D4_kJ_per_mol": 138.0}, "rates": [{"celsius": 25, "barrier_by_ωB97M-V_kJ_per_mol": 119.1, "log10_of_the_rate_per_second_with_1_mol_per_L_of_etchant": {"ωB97M-V": -8.1, "PBE0-D3(BJ)": -8.5, "r²SCAN-D4": -7.7, "LC-ωPBE-D3(BJ)": -11.9, "ωB97M-V in C-PCM": -12.3}, "log10_of_the_dilute_rate_constant_from_the_separate_reactants_by_ωB97M-V_L_per_mol_s": -8.1}, {"celsius": 80, "barrier_by_ωB97M-V_kJ_per_mol": 131.3, "log10_of_the_rate_per_second_with_1_mol_per_L_of_etchant": {"ωB97M-V": -6.5, "PBE0-D3(BJ)": -6.9, "r²SCAN-D4": -6.3, "LC-ωPBE-D3(BJ)": -9.8, "ωB97M-V in C-PCM": -10.1}}, {"celsius": 160, "barrier_by_ωB97M-V_kJ_per_mol": 149.0, "log10_of_the_rate_per_second_with_1_mol_per_L_of_etchant": {"ωB97M-V": -5.0, "PBE0-D3(BJ)": -5.3, "r²SCAN-D4": -4.8, "LC-ωPBE-D3(BJ)": -7.7, "ωB97M-V in C-PCM": -7.9}}], "another_path": {"mechanism": "direct: no adduct of the new group was found to lie on the path", "points": ["the reactants' complex", {"point": "saddle 5", "what": "Between the two ends of its descents, Si2–O16 forms, Si2–Si11 breaks and H32 moves from O16 to O13.", "unstable_mode_per_cm": "49i", "that_mode_mostly_changes": ["Si2–Si11"], "free_energy_at_25_C_kJ_per_mol": {"ωB97M-V": 124.9, "PBE0-D3(BJ)": 126.9, "r²SCAN-D4": 125.3, "LC-ωPBE-D3(BJ)": 145.5, "ωB97M-V in C-PCM": 149.6}, "energy_without_thermal_terms_by_ωB97M-V_kJ_per_mol": 49.7, "centre": "Si2", "centre's_charge": 1.53, "centre's_neighbours": [{"atoms": "Si2–Si11", "group": "SiH(Si)(Si), which leaves", "length_ang": 3.324, "bond_order": 0.17, "charge": -0.41}, {"atoms": "Si2–O1", "group": "OH", "length_ang": 1.673, "bond_order": 0.68, "charge": -0.84, "hydrogen_bonds_accepted": 1, "angle_from_the_leaving_atom": 76}, {"atoms": "Si2–F3", "group": "F", "length_ang": 1.621, "bond_order": 0.62, "charge": -0.58, "hydrogen_bonds_accepted": 0, "angle_from_the_leaving_atom": 77}, {"atoms": "Si2–Si4", "group": "SiH(Si)(Si)", "length_ang": 2.325, "bond_order": 0.93, "charge": -0.04, "angle_from_the_leaving_atom": 82}, {"atoms": "Si2–O16", "group": "OH", "length_ang": 1.686, "bond_order": 0.68, "charge": -0.84, "hydrogen_bonds_accepted": 1, "angle_from_the_leaving_atom": 174}], "other_changing_bonds": [{"atoms": "O13–H32", "length_ang": 1.039, "bond_order": 0.62}, {"atoms": "O16–H32", "length_ang": 1.492, "bond_order": 0.2}]}, "intermediate 3", "saddle 4", "the products' complex"], "barrier_at_25_C_kJ_per_mol": {"ωB97M-V": 124.9, "PBE0-D3(BJ)": 126.9, "r²SCAN-D4": 125.3, "LC-ωPBE-D3(BJ)": 145.5, "ωB97M-V in C-PCM": 149.6}}, "a_third_path": {"mechanism": "direct: no adduct of the new group was found to lie on the path", "points": ["the reactants' complex", {"point": "saddle 6", "what": "Between the two ends of its descents, Si2–O13 forms, Si2–Si11 breaks and H33 moves from O13 to Si11.", "unstable_mode_per_cm": "37i", "that_mode_mostly_changes": ["Si2–Si11", "Si11–H33"], "free_energy_at_25_C_kJ_per_mol": {"ωB97M-V": 125.8, "PBE0-D3(BJ)": 127.3, "r²SCAN-D4": 124.7, "LC-ωPBE-D3(BJ)": 144.0, "ωB97M-V in C-PCM": 153.3}, "energy_without_thermal_terms_by_ωB97M-V_kJ_per_mol": 62.0, "centre": "Si2", "centre's_charge": 1.58, "centre's_neighbours": [{"atoms": "Si2–Si11", "group": "SiH(Si)(Si), which leaves", "length_ang": 3.521, "bond_order": 0.11, "charge": -0.45}, {"atoms": "Si2–O1", "group": "OH", "length_ang": 1.661, "bond_order": 0.7, "charge": -0.85, "hydrogen_bonds_accepted": 1, "angle_from_the_leaving_atom": 76}, {"atoms": "Si2–F3", "group": "F", "length_ang": 1.622, "bond_order": 0.62, "charge": -0.58, "hydrogen_bonds_accepted": 0, "angle_from_the_leaving_atom": 168}, {"atoms": "Si2–Si4", "group": "SiH(Si)(Si)", "length_ang": 2.331, "bond_order": 0.91, "charge": -0.07, "angle_from_the_leaving_atom": 85}, {"atoms": "Si2–O13", "group": "OH", "length_ang": 1.673, "bond_order": 0.67, "charge": -0.82, "hydrogen_bonds_accepted": 1, "angle_from_the_leaving_atom": 70}], "other_changing_bonds": [{"atoms": "Si11–H33", "length_ang": 2.507, "bond_order": 0.07}]}, "the products' complex"], "barrier_at_25_C_kJ_per_mol": {"ωB97M-V": 125.8, "PBE0-D3(BJ)": 127.3, "r²SCAN-D4": 124.7, "LC-ωPBE-D3(BJ)": 144.0, "ωB97M-V in C-PCM": 153.3}}, "net_reaction": {"about": "That bond's reaction with the neutral reagent, between separate molecules in the continuum with no explicit water, each at 1 mol/L but for water, which is pure. Against eight measured equilibria, ωB97M-V's net reactions are 28 kJ/mol (109%) too favourable for the four in which HF replaces a borate's OH, and 6 (47%) off on average for the rest.", "smiles": "O + O[Si]1(F)[SiH]2[SiH2][SiH]3[SiH2][SiH]([SiH2]2)[SiH2][SiH]1[SiH2]3 >> O[Si](O)(F)[SiH]1[SiH2][SiH]2[SiH2][SiH2][SiH2][SiH]([SiH2]2)[SiH2]1", "free_energy_at_25_C_kJ_per_mol": {"ωB97M-V": -79.3, "PBE0-D3(BJ)": -57.9, "r²SCAN-D4": -75.4, "LC-ωPBE-D3(BJ)": -62.8, "CCSD(T)": -70.1, "ωB97M-V in C-PCM": -79.3}, "energy_without_thermal_terms_by_ωB97M-V_kJ_per_mol": -103.6}, "other_saddles_or_held_points": {"about": "These are the structures' own B3LYP-D4 energies, with no thermal terms, above the reactants' complex. None is on the paths above.", "list": [{"between": ["the products' complex", "a side reaction's product"], "is_a_saddle": true, "energy_kJ_per_mol": 123.9, "changing_bonds_ang": ["Si–Si 3.54", "Si–H 2.46"]}, {"between": ["the products' complex", "intermediate 1"], "is_a_saddle": true, "energy_kJ_per_mol": 124.2, "changing_bonds_ang": ["Si–Si 3.52", "Si–H 2.44"]}]}, "starts_in_the_search": 9420, "series": ["A bond on an edge of a ten-atom cage cut from silicon and capped with H, as on a (100) face, in which what changes is the centre's groups", "Si(OH)F–Si on an edge of a ten-atom cage cut from silicon and capped with H, as on a (100) face with each etchant"], "structures_ang": {"the separate cluster": ["O 1.305 3.374 -0.833", "Si 0.378 2.084 -1.282", "F -0.307 2.451 -2.728", "Si 1.627 0.115 -1.586", "Si 2.592 -0.420 0.487", "Si 0.909 -0.690 2.102", "Si -0.546 -2.404 1.425", "Si -1.532 -1.852 -0.633", "Si 0.149 -1.584 -2.251", "Si -2.754 0.138 -0.391", "Si -1.330 1.868 0.309", "Si -0.308 1.303 2.346", "H 2.168 3.522 -1.252", "H 2.679 0.344 -2.618", "H 3.526 0.664 0.897", "H 3.372 -1.682 0.364", "H 1.534 -1.048 3.409", "H 0.208 -3.681 1.294", "H -1.606 -2.597 2.453", "H -2.453 -2.946 -1.059", "H -0.456 -1.234 -3.565", "H 0.896 -2.862 -2.410", "H -3.392 0.508 -1.685", "H -3.831 -0.058 0.618", "H -2.070 3.157 0.424", "H -1.351 1.124 3.393", "H 0.595 2.406 2.774"], "the reactants' complex": ["O -2.221 -0.830 -0.878", "Si -1.762 0.637 -0.285", "F -3.022 1.662 -0.524", "Si 0.091 1.517 -1.437", "Si 1.932 0.127 -0.999", "Si 2.331 0.028 1.312", "Si 2.742 2.196 2.117", "Si 0.875 3.562 1.713", "Si 0.500 3.673 -0.604", "Si -1.003 2.665 2.804", "Si -1.418 0.485 2.032", "Si 0.469 -0.851 2.439", "O -2.019 -3.267 0.271", "O 0.268 -3.832 -0.563", "O -1.699 -1.401 -3.438", "O 0.256 -3.283 -3.012", "H -2.173 -2.350 -0.075", "H -0.204 1.553 -2.899", "H 1.675 -1.237 -1.535", "H 3.135 0.674 -1.685", "H 3.516 -0.841 1.570", "H 3.938 2.769 1.440", "H 3.021 2.142 3.579", "H 1.135 4.934 2.235", "H 1.697 4.252 -1.274", "H -0.665 4.553 -0.895", "H -0.755 2.633 4.272", "H -2.195 3.522 2.555", "H -2.630 -0.090 2.684", "H 0.742 -0.868 3.903", "H 0.215 -2.250 2.002", "H -0.688 -3.598 -0.172", "H -0.429 -2.595 -3.202", "H -2.045 -3.191 1.238", "H 0.280 -3.580 -1.587", "H 0.917 -3.263 -0.111", "H -2.453 -1.725 -3.957", "H -1.377 -0.619 -3.918", "H -2.080 -1.031 -1.846", "H 1.102 -2.882 -3.269"], "saddle 1": ["O -0.871 -1.086 2.512", "Si -0.117 0.129 1.633", "F 0.535 1.018 2.876", "Si -1.416 1.770 0.561", "Si -1.804 1.352 -1.712", "Si 0.220 0.849 -2.787", "Si 1.606 2.739 -2.619", "Si 2.039 3.200 -0.356", "Si -0.019 3.660 0.689", "Si 3.160 1.353 0.579", "Si 1.785 -0.552 0.437", "Si 1.397 -0.947 -1.840", "O -1.326 -1.472 -0.284", "O -0.127 -3.519 2.542", "O -0.201 -4.115 0.093", "O -3.903 -1.130 0.700", "H -1.377 -0.833 3.303", "H -2.683 2.010 1.310", "H -2.311 2.624 -2.305", "H -2.845 0.318 -1.939", "H -0.040 0.562 -4.228", "H 2.888 2.492 -3.339", "H 0.947 3.916 -3.252", "H 2.917 4.403 -0.254", "H 0.195 4.059 2.107", "H -0.647 4.812 -0.017", "H 3.530 1.634 1.993", "H 4.418 1.136 -0.188", "H 2.427 -1.721 1.104", "H 2.734 -0.993 -2.502", "H 0.742 -2.255 -2.090", "H -2.248 -1.448 0.054", "H -1.037 -2.397 -0.180", "H -0.113 -3.817 1.545", "H -0.420 -2.531 2.564", "H 0.783 -3.572 2.890", "H 0.662 -4.150 -0.354", "H -0.646 -4.952 -0.121", "H -4.437 -1.929 0.834", "H -4.396 -0.617 0.040"], "intermediate 1": ["O -1.473 2.532 -0.398", "Si -0.528 1.301 0.324", "F -0.294 2.274 1.720", "Si 1.768 1.019 -0.116", "Si 2.823 0.936 1.979", "Si 1.889 -0.798 3.265", "Si 2.261 -2.827 2.141", "Si 1.201 -2.781 0.046", "Si 2.148 -1.029 -1.199", "Si -1.107 -2.521 0.402", "Si -1.511 -0.487 1.499", "Si -0.429 -0.558 3.582", "O -3.498 -0.052 -1.818", "O -0.006 1.505 -3.702", "O -0.919 0.298 -1.406", "O -1.796 3.118 -2.799", "H -1.578 3.317 0.164", "H 2.315 2.146 -0.929", "H 4.278 0.655 1.819", "H 2.696 2.237 2.692", "H 2.567 -0.844 4.595", "H 1.732 -3.959 2.954", "H 3.725 -3.046 1.962", "H 1.450 -4.075 -0.657", "H 1.606 -1.017 -2.585", "H 3.614 -1.281 -1.300", "H -1.853 -2.605 -0.883", "H -1.566 -3.655 1.254", "H -2.977 -0.276 1.691", "H -0.719 0.668 4.375", "H -0.905 -1.726 4.377", "H -4.011 0.512 -1.217", "H -3.751 -0.959 -1.579", "H 0.901 1.854 -3.710", "H -0.126 1.048 -4.550", "H -1.113 2.536 -3.285", "H -1.896 0.159 -1.589", "H -0.531 0.657 -2.240", "H -1.705 2.868 -1.775", "H -2.684 2.855 -3.104"], "saddle 2": ["O 2.169 0.281 -1.472", "Si 1.736 0.005 0.173", "F 3.420 0.162 0.587", "Si 1.276 1.811 1.646", "Si 0.256 3.627 0.558", "Si -1.872 3.048 -0.232", "Si -3.211 2.401 1.586", "Si -2.243 0.570 2.692", "Si -0.105 1.172 3.437", "Si -1.983 -1.197 1.175", "Si -0.539 -0.538 -0.553", "Si -1.595 1.228 -1.680", "O 1.111 -3.725 -0.046", "O 1.675 -1.105 -3.494", "O 1.261 -3.546 -2.756", "O 1.877 -1.627 0.867", "H 3.086 0.582 -1.593", "H 2.534 2.340 2.254", "H 1.106 4.077 -0.581", "H 0.156 4.770 1.510", "H -2.498 4.210 -0.930", "H -3.365 3.542 2.533", "H -4.573 2.035 1.104", "H -3.098 0.173 3.849", "H -0.202 2.304 4.403", "H 0.511 0.025 4.164", "H -1.429 -2.381 1.894", "H -3.318 -1.598 0.643", "H -0.565 -1.672 -1.531", "H -2.924 0.805 -2.210", "H -0.779 1.658 -2.853", "H 1.135 -3.693 -1.040", "H 0.426 -3.868 -3.138", "H 1.467 -2.616 0.430", "H 0.877 -0.774 -3.946", "H 1.500 -2.075 -3.212", "H 0.198 -3.942 0.208", "H 1.947 -4.139 -3.109", "H 2.728 -1.814 1.302", "H 1.846 -0.514 -2.638"], "intermediate 2": ["O 2.080 0.290 -1.464", "Si 1.693 -0.017 0.196", "F 3.394 0.196 0.551", "Si 1.247 1.802 1.660", "Si 0.254 3.612 0.538", "Si -1.884 3.058 -0.245", "Si -3.231 2.475 1.589", "Si -2.298 0.644 2.724", "Si -0.150 1.221 3.458", "Si -2.058 -1.155 1.243", "Si -0.608 -0.543 -0.495", "Si -1.665 1.201 -1.656", "O 1.037 -3.737 -0.180", "O 1.538 -1.046 -3.477", "O 1.373 -3.560 -2.766", "O 1.840 -1.623 0.825", "H 2.995 0.593 -1.599", "H 2.503 2.336 2.273", "H 1.112 4.030 -0.608", "H 0.166 4.778 1.465", "H -2.488 4.222 -0.959", "H -3.359 3.636 2.516", "H -4.603 2.132 1.118", "H -3.161 0.284 3.888", "H -0.227 2.370 4.406", "H 0.441 0.076 4.209", "H -1.517 -2.326 1.993", "H -3.400 -1.557 0.727", "H -0.647 -1.701 -1.449", "H -3.013 0.802 -2.156", "H -0.862 1.593 -2.852", "H 1.556 -4.479 0.179", "H 0.624 -3.992 -3.215", "H 1.386 -2.824 0.262", "H 0.691 -0.762 -3.868", "H 1.452 -2.024 -3.218", "H 1.190 -3.701 -1.183", "H 2.164 -4.040 -3.069", "H 2.700 -1.803 1.242", "H 1.733 -0.462 -2.602"], "saddle 3": ["O 0.554 -1.822 1.002", "Si -0.877 -1.368 0.292", "F -1.744 -2.727 0.462", "Si -0.812 -0.773 -1.963", "Si 1.358 -0.937 -2.864", "Si 2.587 1.063 -2.960", "Si 1.192 2.798 -3.698", "Si -0.503 3.125 -2.107", "Si -1.925 1.273 -2.287", "Si 0.384 3.270 0.063", "Si 1.548 1.310 0.659", "Si 3.367 1.569 -0.806", "O 0.681 -3.259 3.098", "O -1.755 -0.359 1.285", "O -1.740 -3.354 4.037", "O -2.933 -1.150 3.419", "H 1.158 -1.025 1.006", "H -1.641 -1.837 -2.609", "H 1.172 -1.475 -4.243", "H 2.100 -1.971 -2.091", "H 3.681 0.850 -3.956", "H 0.599 2.491 -5.032", "H 1.998 4.043 -3.852", "H -1.300 4.335 -2.474", "H -3.052 1.345 -1.315", "H -2.521 1.221 -3.653", "H -0.795 3.505 0.958", "H 1.156 4.554 0.112", "H 2.174 1.835 1.941", "H 4.052 2.900 -0.884", "H 4.462 0.589 -0.515", "H -0.258 -3.296 3.496", "H 0.655 -2.660 2.254", "H 1.274 -2.843 3.753", "H -2.488 -0.815 2.556", "H -1.487 0.573 1.354", "H -2.195 -4.123 3.649", "H -1.749 -3.504 4.999", "H -3.878 -1.312 3.235", "H -2.497 -2.041 3.679"], "intermediate 3": ["O 1.392 -0.998 -1.753", "Si 2.224 -1.332 -0.381", "F 3.359 -2.399 -0.823", "Si 0.970 -2.191 1.394", "Si -1.042 -3.163 0.633", "Si -3.018 -1.918 0.932", "Si -2.934 -0.748 2.962", "Si -1.140 0.762 2.877", "Si 0.795 -0.544 3.064", "Si -1.161 2.007 0.885", "Si -1.178 0.674 -1.053", "Si -3.266 -0.365 -0.813", "O 2.217 0.268 -3.769", "O 2.336 2.488 -0.604", "O 1.279 2.545 -2.966", "O 3.040 0.073 -0.020", "H 0.480 -0.496 -1.559", "H 1.825 -3.291 1.931", "H -1.169 -4.446 1.384", "H -0.866 -3.518 -0.804", "H -4.134 -2.911 0.982", "H -4.219 -0.017 3.158", "H -2.768 -1.672 4.121", "H -1.183 1.659 4.072", "H 0.780 -1.253 4.376", "H 2.030 0.287 3.022", "H -2.264 3.009 1.030", "H 0.088 2.846 0.950", "H -1.470 1.772 -2.067", "H -4.464 0.475 -0.495", "H -3.638 -1.141 -2.036", "H 1.909 -0.328 -2.970", "H 1.794 -0.059 -4.584", "H 1.628 2.731 0.032", "H 2.612 1.525 -0.398", "H 1.927 2.530 -1.542", "H 0.308 2.480 -2.881", "H 1.456 3.352 -3.479", "H 1.853 1.199 -3.570", "H 3.616 0.111 0.762"], "saddle 4": ["O 1.283 -0.937 -1.737", "Si 2.166 -1.323 -0.425", "F 3.274 -2.403 -0.912", "Si 0.966 -2.198 1.381", "Si -1.037 -3.214 0.660", "Si -3.016 -1.963 0.902", "Si -2.970 -0.772 2.921", "Si -1.180 0.745 2.852", "Si 0.766 -0.546 3.044", "Si -1.210 2.014 0.876", "Si -1.237 0.713 -1.084", "Si -3.272 -0.430 -0.859", "O 2.021 0.228 -3.803", "O 2.312 2.472 -0.590", "O 1.336 2.609 -2.979", "O 3.021 0.057 -0.050", "H 0.326 -0.370 -1.501", "H 1.849 -3.275 1.918", "H -1.169 -4.461 1.467", "H -0.858 -3.630 -0.759", "H -4.133 -2.956 0.943", "H -4.260 -0.044 3.090", "H -2.817 -1.686 4.090", "H -1.234 1.637 4.050", "H 0.748 -1.248 4.359", "H 1.992 0.300 3.008", "H -2.324 3.002 1.023", "H 0.034 2.858 0.941", "H -1.544 1.793 -2.105", "H -4.498 0.376 -0.565", "H -3.592 -1.218 -2.088", "H 1.760 -0.326 -2.933", "H 1.803 1.193 -3.583", "H 1.590 2.700 0.034", "H 2.591 1.505 -0.397", "H 1.927 2.536 -1.538", "H 0.361 2.642 -2.945", "H 1.616 3.394 -3.481", "H 2.985 0.163 -3.938", "H 3.622 0.067 0.714"], "the products' complex": ["O -0.790 -1.562 1.948", "Si -0.979 -2.448 0.608", "F -1.699 -3.848 1.020", "Si -2.356 -1.406 -0.963", "Si -1.137 -0.619 -2.823", "Si -0.513 1.652 -2.831", "Si -2.179 2.998 -1.871", "Si -2.581 2.288 0.330", "Si -3.637 0.199 0.178", "Si -0.601 2.317 1.598", "Si 1.249 1.333 0.540", "Si 1.491 2.049 -1.675", "O 1.556 -1.345 3.348", "O 2.783 -2.372 1.294", "O 0.529 -2.873 0.061", "O 4.278 -0.768 -0.016", "H 0.044 -1.512 2.477", "H -3.265 -2.476 -1.465", "H 0.067 -1.478 -2.997", "H -2.013 -0.835 -4.009", "H -0.327 2.034 -4.262", "H -1.731 4.418 -1.891", "H -3.441 2.902 -2.657", "H -3.546 3.225 0.980", "H -3.979 -0.334 1.524", "H -4.910 0.398 -0.570", "H -0.271 3.749 1.850", "H -0.835 1.672 2.920", "H 2.473 1.611 1.341", "H 2.614 1.308 -2.315", "H 1.802 3.504 -1.735", "H 1.619 -1.874 4.160", "H 1.763 -0.433 3.613", "H 2.427 -1.921 2.127", "H 3.372 -1.714 0.761", "H 1.964 -2.588 0.747", "H 1.067 -0.135 0.477", "H 0.619 -3.412 -0.742", "H 5.149 -1.161 -0.187", "H 3.924 -0.544 -0.893"], "saddle 5": ["O 1.487 0.685 2.058", "Si 1.969 0.465 0.471", "F 2.713 1.806 -0.055", "Si 0.628 -0.714 -1.016", "Si -1.435 -1.244 -0.021", "Si -3.207 0.213 -0.518", "Si -3.187 0.687 -2.816", "Si -1.213 1.834 -3.362", "Si 0.551 0.312 -3.129", "Si -0.789 3.584 -1.860", "Si -0.528 2.651 0.281", "Si -2.791 2.172 0.700", "O 3.159 -3.086 0.871", "O 1.374 -1.171 3.802", "O 1.198 -3.415 2.530", "O 3.283 -0.563 0.715", "H 0.705 1.271 2.117", "H 1.346 -2.015 -1.219", "H -1.220 -1.314 1.454", "H -1.758 -2.630 -0.471", "H -4.483 -0.483 -0.168", "H -3.299 -0.563 -3.623", "H -4.371 1.529 -3.153", "H -1.269 2.266 -4.792", "H 1.866 0.971 -3.373", "H 0.427 -0.796 -4.119", "H -1.853 4.622 -2.042", "H 0.471 4.234 -2.343", "H -0.362 3.936 1.076", "H -3.037 1.830 2.137", "H -3.844 3.181 0.354", "H 3.230 -2.053 0.781", "H 2.938 -3.448 -0.008", "H 2.374 -3.280 1.495", "H 1.413 -0.414 3.101", "H 0.588 -1.028 4.363", "H 0.335 -3.529 2.091", "H 1.301 -4.188 3.114", "H 4.029 -0.250 1.256", "H 1.263 -2.066 3.319"], "saddle 6": ["O 2.527 0.841 0.518", "Si 1.745 -0.566 0.931", "F 2.995 -1.599 0.962", "Si 0.203 -1.422 -0.593", "Si 0.005 0.007 -2.450", "Si -1.665 1.630 -2.200", "Si -3.654 0.493 -1.689", "Si -3.481 -0.413 0.469", "Si -1.805 -2.055 0.457", "Si -2.885 1.277 1.984", "Si -0.675 1.923 1.519", "Si -1.076 3.107 -0.474", "O 1.318 -0.566 2.549", "O 4.046 0.980 -1.600", "O 0.733 -2.532 3.966", "O 4.117 -1.344 -2.501", "H 1.974 1.643 0.576", "H 0.860 -2.676 -1.077", "H 1.334 0.631 -2.702", "H -0.301 -0.865 -3.620", "H -1.817 2.321 -3.517", "H -4.805 1.441 -1.733", "H -3.924 -0.571 -2.698", "H -4.763 -1.096 0.823", "H -1.481 -2.490 1.846", "H -2.285 -3.263 -0.275", "H -3.957 2.322 1.922", "H -3.008 0.676 3.350", "H -0.559 3.111 2.459", "H 0.156 3.813 -0.952", "H -2.134 4.167 -0.436", "H 1.009 -1.712 3.353", "H 0.628 0.129 2.691", "H 4.069 -0.011 -1.984", "H 3.464 0.973 -0.769", "H 3.603 1.547 -2.258", "H 1.480 -3.161 4.027", "H -0.012 -3.002 3.538", "H 4.758 -1.891 -2.018", "H 3.262 -1.796 -2.397"]}, "run_times": ["search by a learned potential (OrbMol-v2) plus a model of solvation (40 atoms): 941 s on 32 vCPUs (Intel Xeon).", "convergence of saddles, with the descents to their ends, by B3LYP-D4 in C-PCM water, in PySCF, 9 runs (40 atoms): 1,356 to 8,744 s each on 32 vCPUs (AMD EPYC).", "relaxation of the lowest candidates by B3LYP-D4 in C-PCM water, in PySCF, 6 runs (40 atoms): 82 to 1,896 s each on 32 vCPUs (AMD EPYC, Intel Xeon).", "vibrations by B3LYP-D4 in C-PCM water, in PySCF, 24 runs (27 to 40 atoms): 934 to 3,105 s each on 32 vCPUs (AMD EPYC, Intel Xeon).", "def2-TZVPD single points in PySCF, in four functionals in SMD water, and in ωB97M-V also in C-PCM and a vacuum, 15 runs (40 atoms): 910 to 1,921 s each on 16 vCPUs (AMD EPYC, Intel Xeon).", "search by a learned potential (OrbMol-v2) plus a model of solvation, 3 runs (13 to 30 atoms): 46 to 809 s each on 16 vCPUs (AMD EPYC, Intel Xeon).", "relaxation of the lowest candidates by B3LYP-D4 in C-PCM water, in PySCF, 2 runs (27 to 30 atoms): 264 to 910 s each on 16 vCPUs (AMD EPYC).", "relaxation of the lowest candidates by B3LYP-D4 in C-PCM water, in PySCF, 2 runs (3 to 13 atoms): 17 to 107 s each on 4 vCPUs (AMD EPYC).", "vibrations by B3LYP-D4 in C-PCM water, in PySCF, 2 runs (3 to 13 atoms): 7 to 149 s each on 4 vCPUs (AMD EPYC, Intel Xeon).", "search by a learned potential (OrbMol-v2) plus a model of solvation (3 atoms): 10 s on 4 vCPUs (AMD EPYC).", "def2-TZVPD single points in PySCF, in four functionals in SMD water, and in ωB97M-V also in C-PCM and a vacuum, 2 runs (27 to 30 atoms): 542 to 991 s each on 8 vCPUs (AMD EPYC).", "def2-TZVPD single points in PySCF, in four functionals in SMD water, and in ωB97M-V also in C-PCM and a vacuum, 2 runs (3 to 13 atoms): 18 to 98 s each on 4 vCPUs (AMD EPYC)."]}